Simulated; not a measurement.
{"formula": "Mn2Pd3", "space_group": "I4/mmm", "property": "electric field gradients and quadrupole couplings", "method": {"name": "r²SCAN", "program": "our DFT code", "known_error": "In our tests on 74 crystals, none a known magnet or with a U, 83 quadrupole couplings lay typically 10% from the measured ones, but small ones can be far off, and in four salts with nearly degenerate d orbitals Fe's Mössbauer splittings were mostly 1.6 to 3 times too large."}, "notes": ["The gradients are for atoms at rest. Vzz is the tensor's principal value of largest size. A coupling is the size of eQVzz/h, for the isotope's tabulated quadrupole moment Q (Stone, IAEA, INDC(NDS)-0833, 2021). A site's number counts its element's sites in the structure's order.", "The gradients are those of the magnetic state, whose order, uneven filling of the orbitals or slight distortion can give a site a gradient or an asymmetry that the structure's symmetry forbids. Where it makes a site's atoms differ, the largest is given. An NQR line leaves out the hyperfine field of that order, which would split it.", "The remaining notes are on the crystal's structure and ground state.", "r²SCAN can give a metal moments that are too large, or that the real one lacks, and can choose the wrong order.", "r²SCAN's large moments on Mn made several metals' volumes over 5% too large in our tests."], "caution": "Some of these results are doubtful; see the notes after them.", "values": {"sites": {"Mn": {"Vzz_1e21_V_per_m2": -1.37, "asymmetry": 0.36, "Vzz_axis": "along c", "isotope": "55Mn", "quadrupole_coupling_size_MHz": 10.9, "highest_NQR_line_MHz": 3.19}, "Pd1": {"Vzz_1e21_V_per_m2": 5.31, "asymmetry": 0.14, "isotope": "105Pd", "quadrupole_coupling_size_MHz": 84.7, "highest_NQR_line_MHz": 25.3}, "Pd2": {"Vzz_1e21_V_per_m2": 2.83, "asymmetry": 0.5, "isotope": "105Pd", "quadrupole_coupling_size_MHz": 45.1, "highest_NQR_line_MHz": 13.0}}}, "structure": {"cell": {"a": 2.85, "c": 18.179}, "sites": [["Mn", "4e", 0, 0, 0.3997], ["Pd", "2a", 0, 0, 0], ["Pd", "4e", 0, 0, 0.1953]], "relaxed_in": "r²SCAN", "starting_structure": "a calculated one from the Alexandria database"}, "ground_state": {"method": "r²SCAN", "program": "our DFT code", "energy_above_hull_meV_per_atom": 18, "magnetic_order": "antiferromagnetic"}, "repeats": [{"of": "a calculation of field gradients", "report": ["Electric field gradients at Mn, by VASP in r²SCAN, for the crystal at rest. Vzz is the tensor's principal value of largest size, in 10²¹ V/m², and η its asymmetry. C_Q is the size of eQVzz/h, for ⁵⁵Mn, which has spin 5/2 and Q = +330 mb. Every atom is held where it was in our DFT code's calculation of the field gradients.", "Mn: Vzz = −1.32 along c and η = 0.36, so ⁵⁵Mn has C_Q = 10.5 MHz and its highest NQR line at 3.08 MHz.", "Vzz at other sites: Pd1 +5.15, Pd2 +2.64.", "In our tests in r²SCAN, gradients of over 10²¹ V/m² differed between the two codes by 2.5% in the median, and by 14% or more at one site in ten.", "The number of sites follows from the structure, which the repeat holds, so it isn't checked."]}], "notes_on_the_results": {"notes": ["By Löwdin's projections, Mn's d orbitals hold 5.44 electrons, and dxy + dx²−y² − (dxz + dyz)/2 − dz² is −0.01, with z along the axis of Vzz. These counts move charge from anions to cations, so they compare only between sites with like neighbours, and to about 0.03 electron. A positive imbalance makes Vzz more positive, but uneven p orbitals, which aren't counted, often outweigh it.", "The gradient at Pd1 and Pd2 is what is left of large parts that cancel. In our repeats of gradients over 0.3 × 10²¹ V/m² that passed our other checks, our DFT code's and VASP's sizes differed by over a quarter at 3 of 36 sites of Pd and 12 of 55 of Pt.", "At Pd1 and Pd2, a coarser mesh of k-points may change the gradient by up to a quarter, or by 0.04 × 10²¹ V/m² where it is small."]}, "run_times": {"this_property": ["Our DFT code, r²SCAN single point with electric field gradients, 2 runs (10 atoms, spin-polarised): 41 s (1,404 k-points) and 75 s (2,700 k-points) on 16 vCPUs (AMD EPYC).", "Our DFT code, r²SCAN single point (10 atoms, 576 k-points, spin-polarised): 33 s on 16 vCPUs (AMD EPYC).", "Together these used 40 vCPU-minutes."]}}